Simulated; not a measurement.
{"formula": "Li4TeO5", "space_group": "P-1", "property": "surface energy and band edges", "of": {"face": "(-1 2 1)", "termination": "0.5 O (out of Li4TeO5), with Li4TeO4.5 (out of Li4TeO5) at 1.94 Å and Li4TeO5 at 4.06 Å beneath it as cut"}, "method": {"name": "r²SCAN on a slab, with HSE06 for the band edges that are marked so", "program": "dft", "known_error": "In our tests on ten faces, ionisation energies were on average 0.4 eV off in HSE06 and 0.8 in r²SCAN, and up to 1.1 and 1.7 too low (MgO), and seven faces' affinities 0.3 and 0.4 eV off on average, and up to 0.9 and 1.2; the surface energy is untested."}, "notes": ["The band edges are the crystal's own, and leave out the face's states in the gap.", "The cut isn't flat, but goes round some atoms.", "The cut breaks 30.5 Li–O (2.02 to 2.42 Å) and 2.3 Te–O (2.04 Å) bonds per nm², for the two new faces together.", "The slab is bare and stoichiometric. A learned potential (PET-OMat) chose its cut and starting positions, from which r²SCAN relaxed it, with its middle held. A reconstruction may have been missed.", "The values leave out spin–orbit coupling.", "The remaining notes are on the crystal's structure and ground state.", "The gap in r²SCAN is typically 20 to 30% too narrow, by our tests."], "values": {"surface_energy_J_per_m2": 0.89, "ionisation_energy_eV": 7.65, "electron_affinity_eV": 3.9, "ionisation_energy_hse06_eV": 8.48, "electron_affinity_hse06_eV": 3.59, "gap_at_face_eV": 2.36, "filled_surface_states_above_valence_top_eV": 1.15, "empty_surface_states_below_conduction_bottom_eV": 0.24, "tensile_surface_stress_averaged_over_directions_N_per_m": 1.1, "outer_atoms_move_out_from_slab_middle_A": {"O": 0.11}}, "structure": {"cell": {"a": 5.1, "b": 5.162, "c": 7.749, "alpha": 107.7, "beta": 101.99, "gamma": 101.72}, "sites": [["Li", "1a", 0, 0, 0], ["Li", "1f", 0.5, 0, 0.5], ["Li", "2i", 0.0739, 0.196, 0.6813], ["Li", "2i", 0.2043, 0.3861, 0.3961], ["Li", "2i", 0.271, 0.6058, 0.1127], ["Te", "2i", 0.3911, 0.7893, 0.788], ["O", "2i", 0.0755, 0.6101, 0.847], ["O", "2i", 0.1636, 0.817, 0.5725], ["O", "2i", 0.2812, 0.0097, 0.2494], ["O", "2i", 0.3677, 0.1688, 0.9561], ["O", "2i", 0.449, 0.4384, 0.6694]], "relaxed_in": "r²SCAN", "starting_structure": "a measured one from the Crystallography Open Database", "slab": {"atoms": 160, "thickness_A": 17.1, "surface_cell": {"a": 8.35, "b": 10.46, "gamma": 102.0}}}, "ground_state": {"method": "r²SCAN", "program": "dft", "energy_above_hull_meV_per_atom": 0, "magnetic_order": "none"}, "run_times": {"this_property": ["The learned potential PET-OMat, first guess at the structure, which DFT may not use (20 atoms): 22 s on 4 vCPUs (AMD EPYC).", "The learned potential PET-OMat, screening and relaxations of candidate slabs, 5 runs: from 2.0 min (at most 128 atoms, 1 face) to 15 min (at most 128 atoms, 18 faces) on 16 vCPUs (AMD EPYC), summing to 26 min.", "r²SCAN relaxation in a fixed cell, 8 runs (cell with vacuum): from 26 s (80 atoms, 6 k-points, 7 steps) to 2.3 min (160 atoms, 6 k-points, 9 steps) on 16 vCPUs (AMD EPYC), summing to 7.8 min.", "r²SCAN single point, 13 runs: from 5 s (20 atoms, 96 k-points) to 71 s (160 atoms, 6 k-points, cell with vacuum) on 16 vCPUs (AMD EPYC), summing to 6.9 min.", "r²SCAN single point (20 atoms, 72 k-points): 11 s on 4 vCPUs (AMD EPYC).", "r²SCAN single point with band energies, 4 runs (cell with vacuum): from 95 s (120 atoms, 12 k-points, bands at 20 k-points) to 2.2 min (160 atoms, 8 k-points, bands at 17 k-points) on 16 vCPUs (AMD EPYC), summing to 7.4 min.", "r²SCAN single point with band energies, 2 runs (20 atoms, bands at 1 k-point): 9 s (40 k-points) and 10 s (48 k-points) on 4 vCPUs (AMD EPYC).", "HSE06 single point with band energies (20 atoms, 40 k-points, bands at 1 k-point): 14 s on 16 vCPUs (AMD EPYC).", "HSE06 single point, 3 runs (cell with vacuum): from 41 s (100 atoms, 2 k-points) to 1.8 min (100 atoms, 4 k-points) on 16 vCPUs (AMD EPYC), summing to 3.3 min.", "Together these used 14 vCPU-hours.", "These runs were for 4 cuts of its faces together."]}}